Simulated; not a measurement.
{"formula": "Na2NiCrF7", "space_group": "Imma", "property": "surface energy and band edges", "of": {"face": "(1 1 0)", "terminations": ["F, with F at 0.38 Å and 2 F at 0.96 Å beneath it as cut", "F, with 2 F at 0.58 Å beneath it as cut"]}, "method": {"name": "r²SCAN+U (U = 2.4 eV on Ni and 1 eV on Cr) on a slab", "program": "dft"}, "notes": ["The cut breaks 10.8 Na–F (2.43 to 2.76 Å), 4.3 Cr–F (1.91 Å) and 2.2 Ni–F (1.96 Å) bonds per nm², for the two new faces together.", "The slab's two sides differ, so its energy and stress are their means, and any pair of numbers is in the order of the terminations.", "With a U, the d or f electrons at a face may have several states, and no other was sought.", "The slab is bare and stoichiometric. A learned potential (PET-OMat) chose its cut.", "The remaining notes are on the crystal's structure and ground state.", "In our tests on five chlorides and bromides, the gap in r²SCAN with a U was up to 1.5 eV too narrow. We have tested no fluoride, whose gap may be several eV too narrow.", "r²SCAN+U can choose the wrong magnetic order, or give one to a crystal that really has none."], "caution": "Some of these results are doubtful; see the notes after them.", "structure": {"cell": {"a": 7.161, "b": 10.209, "c": 7.404}, "sites": [["Na", "4a", 0, 0, 0], ["Na", "4c", 0.25, 0.25, 0.25], ["Ni", "4d", 0.25, 0.25, 0.75], ["Cr", "4b", 0, 0, 0.5], ["F", "4e", 0, 0.25, 0.8576], ["F", "8h", 0, 0.0899, 0.2708], ["F", "16j", 0.1989, 0.1156, 0.5615]], "relaxed_in": "r²SCAN+U (U = 2.4 eV on Ni and 1 eV on Cr)", "starting_structure": "a measured one from the Crystallography Open Database", "slab": {"atoms": 66, "thickness_A": 17.6, "surface_cell": {"a": 7.25, "b": 7.25, "gamma": 118.6}}}, "values": {"mean_surface_energy_J_per_m2": null, "ionisation_energy_eV": null, "electron_affinity_eV": null}, "ground_state": {"method": "r²SCAN+U", "program": "dft", "energy_above_hull_meV_per_atom": 2, "magnetic_order": "ferrimagnetic", "kind_of_order_is_decided_in_this_method": false}, "notes_on_the_results": {"notes": ["As cut, the slab has an electric field inside, from a polar cut or from charge that passes between its sides, and it wasn't relaxed. Another termination of this face needn't have one. Such a field tilts a slab's levels, and makes its energy depend on its thickness. So its figures are unreliable, and none is given as a value.", "The remaining notes are on the crystal's structure and ground state.", "The magnetic order is undecided, since the lowest states are too close to rank with confidence."], "on_the_method": {"known_error": "None applies, since it gives no value."}}, "run_times": {"this_property": ["The learned potential PET-OMat, first guess at the structure, which DFT may not use (22 atoms): 8 s on 4 vCPUs (AMD EPYC).", "The learned potential PET-OMat, screening and relaxations of candidate slabs, 4 runs: from 1.7 min (at most 96 atoms, 1 face) to 8.2 min (at most 96 atoms, 11 faces) on 16 vCPUs, summing to 14 min.", "r²SCAN+U single point, 19 runs (spin-polarised): from 23 s (44 atoms, 4 k-points, cell with vacuum) to 21 min (66 atoms, 64 k-points, cell with vacuum) on 16 vCPUs, summing to 59 min.", "r²SCAN+U single point, 3 runs (22 atoms, 45 k-points, spin-polarised): 42 to 75 s each on 4 vCPUs (Intel Xeon), summing to 3.0 min.", "r²SCAN+U relaxation in a fixed cell, 8 runs (spin-polarised, cell with vacuum): from 73 s (88 atoms, 9 k-points, 5 steps) to 12 min (132 atoms, 6 k-points, 7 steps) on 16 vCPUs, summing to 29 min.", "r²SCAN+U single point with band energies, 4 runs (spin-polarised, cell with vacuum): from 2.1 min (66 atoms, 9 k-points, bands at 13 k-points) to 12 min (132 atoms, 6 k-points, bands at 17 k-points) on 16 vCPUs (Intel Xeon), summing to 21 min.", "r²SCAN+U single point with band energies (22 atoms, 3×3×3 k-mesh, bands at 1 k-point, spin-polarised): 29 s on 4 vCPUs (Intel Xeon).", "HSE06 single point with band energies (22 atoms, 3×3×3 k-mesh, bands at 3 k-points, spin-polarised): 50 s on 16 vCPUs (Intel Xeon).", "HSE06 single point, 4 runs (spin-polarised, cell with vacuum): from 3.6 min (44 atoms, 4 k-points) to 7.0 min (66 atoms, 4 k-points) on 16 vCPUs (Intel Xeon), summing to 21 min.", "Together these used 39 vCPU-hours.", "These runs were for 5 cuts of its faces together."]}}